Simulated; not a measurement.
{"formula": "LaMgCu5", "space_group": "Pnma", "property": "plasma frequency and Fermi velocity", "method": {"name": "r²SCAN", "program": "The DFT code and BoltzTraP2 26.3.1", "known_error": "In our tests on 28 metals, its plasma frequencies missed the measured ones by 13% in the median and were mostly too high, most of all in the magnets Fe and FeSn, at 1.7 and 2.6 times the measured."}, "notes": ["BoltzTraP2 interpolated the bands from 1470 irreducible k-points. The sums over the Fermi surface are at 300 K, without spin–orbit coupling. The plasma frequency is Drude's, unscreened. All electrons are taken to have one mean free path λ, which isn't calculated. Correlations that make electrons heavier are left out."], "structure": {"cell": {"a": 8.39, "b": 5.079, "c": 10.522}, "sites": [["La", "4c", 0.2453, 0.25, 0.0607], ["Mg", "4c", 0.361, 0.25, 0.3632], ["Cu", "4c", 0.0827, 0.25, 0.5155], ["Cu", "4c", 0.1825, 0.25, 0.7428], ["Cu", "4c", 0.4475, 0.25, 0.6132], ["Cu", "8d", 0.069, 0.0011, 0.3134]], "relaxed_in": "r²SCAN", "starting_structure": "a calculated one from the Alexandria database"}, "values": {"plasma_frequency_eV": 3.33, "rms_fermi_velocity_1e5_m_per_s": 4.22, "resistivity_times_mean_free_path_1e-16_ohm_m2": 20.1, "lowest_plasma_frequency_eV": 2.91, "highest_plasma_frequency_eV": 3.61, "resistivity_times_mean_free_path_along_best_axis_1e-16_ohm_m2": 17.9, "resistivity_times_mean_free_path_along_worst_axis_1e-16_ohm_m2": 25.5}, "ground_state": {"method": "r²SCAN", "program": "dft", "energy_above_hull_meV_per_atom": 0, "magnetic_order": "none"}, "notes_on_the_results": {"notes": ["The plasma frequency is 3.61 eV along c, 3.42 along b and 2.91 along a, with a root mean square of 3.33. On their own k-mesh, these sums have 0.38 states per eV and atom at the Fermi level.", "The resistivity times λ is 17.9 × 10⁻¹⁶ Ω m² along c, 18.6 along b and 25.5 along a, with a harmonic mean of 20.1."]}, "run_times": {"this_property": ["r²SCAN single point with band energies, 14 runs (28 atoms, 108 k-points): from 28 s (bands at 40 k-points) to 3.0 min (bands at 320 k-points) on 16 vCPUs (Intel Xeon), summing to 29 min.", "BoltzTraP2, band interpolation and Boltzmann transport, 5 runs (28 atoms, 12 bands): from 4 s (40 irreducible k-points) to 15 s (1,470 irreducible k-points) on 4 vCPUs, summing to 34 s.", "Together these used 7.7 vCPU-hours."]}}